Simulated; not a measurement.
{"formula": "PdVO4", "space_group": "I4_1md", "property": "magnetic moments under pressure", "method": {"name": "r²SCAN, from cells of slightly less and more volume with the shape and atoms relaxed, at 0 K", "program": "dft", "known_error": "In our tests of r²SCAN on three strongly magnetic metals, the net moment's fall with pressure was within 12% of the measured one in two of them, but three times too small in YFe₂, and in 29 crystals whose d ln m/d ln V was 1 or more, another meta-GGA found no magnetic order in half, and typically differed by a factor of two in the rest."}, "notes": ["The remaining notes are on the crystal's structure and ground state.", "Without a U, r²SCAN can turn an insulating oxide or halide with moments into a metal.", "r²SCAN can give a metal moments that are too large, or that the real one lacks, and can choose the wrong order."], "caution": "Some of these results are doubtful; see the notes after them.", "values": {"log_moment_slope_with_log_volume": null, "hydrostatic_bulk_modulus_GPa": 220}, "structure": {"cell": {"a": 6.403, "c": 5.997}, "sites": [["Pd", "4a", 0, 0, 0], ["V", "4a", 0, 0, 0.4981], ["O", "8b", 0, 0.303, 0.5091], ["O", "8b", 0, 0.3111, 0.9871]], "relaxed_in": "r²SCAN", "starting_structure": "a calculated one from the Alexandria database"}, "ground_state": {"method": "r²SCAN", "program": "dft", "energy_above_hull_meV_per_atom": 89, "magnetic_order": "antiferromagnetic"}, "notes_on_the_results": {"notes": ["With 2% less and more volume (steps of 0.02 in ln V), and the shape and atoms relaxed, in the same magnetic order, the pressure changes by +4.71 and −4.08 GPa, which is a bulk modulus of 220 GPa. Each 1% of volume changes a by 0.45% and c by 0.10%.", "The integral of the spin density's size, which is 0.18 μB per atom, changes by +0.40% when squeezed and by −1.27% when stretched. Those make no single slope, as where the spin state changes. The squeezed side alone gives a d ln m/d ln V of −0.20 and the stretched side −0.64, and neither counts as a result.", "Its elastic constants didn't settle whether the structure is mechanically stable, and these results are for it with its symmetry kept."]}, "run_times": {"this_property": ["r²SCAN relaxation in a fixed cell, 9 runs (24 atoms, 360 k-points, spin-polarised): from 78 s (3 steps) to 2.3 min (7 steps) on 16 vCPUs (AMD EPYC), summing to 17 min."]}}